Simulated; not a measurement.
{"formula": "Y2IrAgAl4", "space_group": "Amm2", "property": "electric field gradients and quadrupole couplings", "method": {"name": "r²SCAN", "program": "dft", "known_error": "These runs use's own PAW data, which differ from the ground state's."}, "notes": ["The gradients are for atoms at rest. Vzz is the tensor's principal value of largest size. A coupling is the size of eQVzz/h, for the isotope's tabulated quadrupole moment Q (Stone, IAEA, INDC(NDS)-0833, 2021). A site's number counts its element's sites in the structure's order.", "Spin–orbit coupling is left out, which can move the gradients at and beside Ir. In our tests it moved some heavy elements' by next to nothing, and Bi's in Bi₂Se₃ by over half."], "caution": "Some of these results are doubtful; see the notes after them.", "structure": {"cell": {"a": 6.953, "b": 4.27, "c": 10.383}, "sites": [["Y", "2a", 0, 0, 0], ["Y", "2b", 0.5, 0, 0.1412], ["Ir", "2a", 0, 0, 0.2796], ["Ag", "2b", 0.5, 0, 0.8585], ["Al", "4c", 0.1886, 0, 0.7154], ["Al", "4c", 0.2981, 0, 0.4244]], "relaxed_in": "r²SCAN", "starting_structure": "a calculated one from the Open Quantum Materials Database"}, "values": {"sites": {"Y1": {"Vzz_1e21_V_per_m2": -10.5, "asymmetry": 0.64}, "Y2": {"Vzz_1e21_V_per_m2": -4.06, "asymmetry": 0.95}, "Ir": {"Vzz_1e21_V_per_m2": 11.6, "asymmetry": 0.15, "Vzz_axis": "along a", "isotope": "191Ir", "quadrupole_coupling_size_MHz": 229, "highest_NQR_line_MHz": 115}, "Ag": {"Vzz_1e21_V_per_m2": 6.01, "asymmetry": 0.41}, "Al1": {"Vzz_1e21_V_per_m2": 2.93, "asymmetry": 0.46, "isotope": "27Al", "quadrupole_coupling_size_MHz": 10.4, "highest_NQR_line_MHz": 3.0}, "Al2": {"Vzz_1e21_V_per_m2": -1.79, "asymmetry": 0.76, "isotope": "27Al", "quadrupole_coupling_size_MHz": 6.33, "highest_NQR_line_MHz": 1.74}}}, "ground_state": {"method": "r²SCAN", "program": "dft", "energy_above_hull_meV_per_atom": 61, "magnetic_order": "none"}, "notes_on_the_results": {"notes": ["By Löwdin's projections in the DFT code, Ir's d orbitals hold 8.16 electrons, and dxy + dx²−y² − (dxz + dyz)/2 − dz² is +0.07, with z along the axis of Vzz. These counts move charge from anions to cations, so they compare only between sites with like neighbours, and to about 0.03 electron. A positive imbalance makes Vzz more positive, but uneven p orbitals, which aren't counted, often outweigh it.", "The gradient at Ir is less sure than the known error says.", "At Y1, Y2, Ag, Al1 and Al2, a coarser mesh of k-points may change the gradient by up to a quarter, or by 0.04 × 10²¹ V/m² where it is small.", "Where the asymmetry is near 1, Vzz's sign and axis say little."]}, "run_times": {"this_property": ["r²SCAN single point with electric field gradients (8 atoms, 2,700 k-points): 3.8 min on 4 vCPUs (Intel Xeon).", "r²SCAN single point with electric field gradients on a coarser k-mesh as a check (8 atoms, 1,344 k-points): 49 s on 4 vCPUs (Intel Xeon).", "r²SCAN single point (8 atoms, 576 k-points): 29 s on 4 vCPUs (AMD EPYC).", "Together these used 20 vCPU-minutes."]}}